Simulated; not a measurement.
{"property": "adsorption energy", "adsorbate": "EtSH", "adsorbate_name": "ethanethiol", "adsorbate_formula": "C2H6S", "surface": "bare amorphous Al₂O₃", "series": ["Adsorption of EtSH on bare Al₂O₃, changing its form and face", "Adsorption of EtSH on amorphous Al₂O₃, changing how the surface is ended"], "definition": "The energy of the slab with one adsorbate, less those of the relaxed clean slab and the free adsorbate, so that a negative one means binding. It has no zero-point, thermal or spin–orbit term.", "method": "Plane-wave PAW DFT, with a dipole correction and Gaussian smearing of 0.01 eV, extrapolated to none. r²SCAN+rVV10 relaxed the slabs at a cutoff of 570 eV with the Γ point. rev-vdW-DF2, RPBE-D3, HSE06-D3 and ωB97M-V are self-consistent single points on those structures, at 510 eV (570 for ωB97M-V). D3 is the dftd3 library's, with zero damping for RPBE and Becke–Johnson damping for HSE06. The free adsorbate is in a box, at Γ, relaxed from a conformer that the learned potential OrbMol chose. The DFT code's cutoffs are the middle of a smooth edge, and its single points have its search for lower electronic states. The slab's runs have no spin, and that with the adsorbate was tested for a magnetic state.", "slab": "The slab was cut from a glass that the learned potential PET-MAD-S 1.6 quenched from the melt, and that r²SCAN+rVV10 relaxed to zero stress. Its lower part is held, and carries three split water molecules. That potential placed the water, and annealed the slab, and r²SCAN+rVV10 then chose among several forms. Its cell has 36 Al, 57 O and 6 H, and one adsorbate on one side, which is 0.90 per nm².", "search": "The learned potential PET-MAD with D3 proposed poses from 80 starts and 48 further moves, and a second search proposed other sites for a product. DFT took a few steps in 11 trials, and went on to relax 6. The search was for the whole molecule, and didn't look for its reactions, whose products may lie much lower. Starts were put in contact, so a barrier may lie between the gas and a structure here.", "known_errors": "Against 25 measured energies of small molecules on bare MgO, TiO₂ and ZnO, r²SCAN+rVV10 passed our check. It missed them by 0.12 eV on average (20% of their mean), always binding too strongly, and changes between like cases by 0.08 eV (23%). The other methods' errors in the energies were 9% in rev-vdW-DF2, 17% in RPBE-D3, 24% in HSE06-D3 and 19% in ωB97M-V. None of those adsorbates had S, so this case counts as unchecked. In 76 adsorptions of molecules on silicon and, less often, its oxide and nitride, mostly weak ones, the mean differences from our values corrected to CCSD(T) were 8% (0.05 eV) for r²SCAN+rVV10, 10% for rev-vdW-DF2, 12% for ωB97M-V, 15% for RPBE-D3 and 17% for HSE06-D3. In 70 random cases, two searches that were at least as thorough as this one differed by over 0.05 eV in five (by up to 1.2 eV, or about 50%), and in a sixth only one of them found a minimum with the molecule whole. So a lower structure is missed in a few per cent or more. In 25 cases, 1.3 to 2 times the area moved the energy by 0.02 eV on average (1%), and 0.19 at most. In 27 cases on nine crystalline faces, a slab half as thick again moved it by 0.01 eV on average (1%) and 0.08 at most, but on rutile TiO₂(110) the thickness moved it by up to 0.3 eV (12%). ", "notes": ["This is one patch of 1.1 nm² of one glass, whose sites differ from each other and from other patches'."], "lower_product_from_another_start": {"about": "So in r²SCAN+rVV10 the whole adsorbate is at best metastable. The barrier to this wasn't calculated and may be high, and other products may lie lower.", "binding": "It is split into C2H5S (bonded to the surface's Al) and H (bonded to the surface's O). Within the adsorbate 1 S–H bond opened.", "energy_from_the_same_zero_eV": {"r²SCAN+rVV10": -1.8, "rev-vdW-DF2": -1.62, "RPBE-D3": -1.65, "HSE06-D3": -1.91, "ωB97M-V": -1.78}}, "log10_of_the_desorption_rate_per_s": {"about": "Only an estimate, which takes the binding energy for the barrier. Its prefactor of 1e16 per second is assumed, and could be off by two or three powers of ten. Each 0.1 eV of error in the energy is about another, and r²SCAN+rVV10 mostly binds too strongly, so the true rate is probably higher, and may lie outside the range. A reaction may come first.", "150 °C": {"r²SCAN+rVV10": 1, "range_over_the_functionals": [1, 3]}, "300 °C": {"r²SCAN+rVV10": 5, "range_over_the_functionals": [5, 6]}}, "in_r²SCAN+rVV10": {"geometry": {"about": "A bond here is a distance within 0.4 Å of the sum of two covalent radii, or 0.3 Å with H.", "binding": "Its S is bonded to 1 Al of the surface.", "bonds_to_the_surface": {"adsorbate S (which had bonds to 1 C and 1 H) to surface Al (which had bonds to 3 O)": {"ang": [2.42], "bond_index_ICOBI": [0.48]}}, "height_of_its_lowest_C_over_the_outermost_O_ang": 1.53, "its_most_changed_bonds_free_and_adsorbed_ang": {"S–C": [[1.822, 1.838]]}, "angles_free_and_adsorbed_deg": {"at its bonded S": [[96.6], [98.4]]}, "largest_move_in_the_slab_but_for_H_ang": {"Al": 0.34}, "shortest_distance_to_its_periodic_images_ang": 7.04}, "parts_of_the_energy_eV": {"straining_the_slab": 0.28, "straining_the_adsorbate": 0.06, "joining_the_two_in_those_shapes": -1.56}, "rVV10's_term_within_the_whole_eV": -0.23, "bader_charges_e": {"net_on_the_adsorbate's_atoms": 0.02, "at_its_closest_bonds_before_and_after": {"adsorbate S (which had bonds to 1 C and 1 H)": [0.0, -0.16], "surface Al (which had bonds to 3 O)": [2.54, 2.55]}}, "dipole_of_the_free_adsorbate_debye": 1.72, "shift_of_the_vacuum_level_on_adsorption_eV": -0.92, "structure": {"about": "In Å, from the slab's nearest atom, with z along the outward normal.", "cell_ang": [[10.363, 0.0, 0.0], [-0.074, 10.699, 0.0], [0.0, 0.0, 31.0]], "adsorbate": ["C 0.71 -3.48 1.77", "C -0.07 -2.34 2.39", "S 0.75 -0.70 2.20", "H 0.14 -4.40 1.88", "H 0.90 -3.31 0.71", "H 1.67 -3.62 2.27", "H -1.04 -2.20 1.89", "H -0.23 -2.48 3.46", "H 1.99 -1.14 1.93"], "nearest_atoms_of_the_slab": ["Al 0.00 0.00 0.00", "O -1.76 -2.65 -0.46", "O 2.85 -3.02 -1.01", "O 0.62 -1.31 -1.07", "O -0.09 -4.00 -1.70", "O -1.67 -0.10 0.23", "Al 2.30 -1.50 -1.50", "O 1.08 1.26 -0.37", "Al -0.57 -2.23 -2.00", "Al -1.73 -4.25 -1.04", "Al -2.72 -1.13 -0.74", "O 3.44 -0.18 -0.98", "O -1.78 -5.91 -0.71", "Al 0.50 -5.50 -2.37", "Al 3.40 -4.25 -2.05"]}}, "orbital_levels_from_the_vacuum_eV": {"about": "A thin slab's edges differ from a thick crystal's, and may be those of either face. An empty level within 1.2 eV of the vacuum is left out.", "r²SCAN+rVV10": {"clean_slab_over_the_whole_zone": {"highest_filled": -7.2, "lowest_empty": -2.87}, "free_adsorbate": {"highest_filled": -5.78}, "with_the_adsorbate_on_the_mesh": {"highest_filled": -6.17, "lowest_empty": -1.97, "shares_of_those_on_the_adsorbate": [0.05, 0.02]}}, "HSE06": {"clean_slab_over_the_whole_zone": {"highest_filled": -8.03, "lowest_empty": -2.64}, "free_adsorbate": {"highest_filled": -6.4}, "with_the_adsorbate_on_the_mesh": {"highest_filled": -6.97, "lowest_empty": -1.73, "shares_of_those_on_the_adsorbate": [0.07, 0.03]}}}, "runs_below": "They are those on the slab with its adsorbate, and any that ran out of memory. The references' had like inputs, and are left out with their warnings. The first steps were stopped after six on purpose, which the DFT code can call a failure.", "run_times": ["search for poses with the learned potential PET-MAD-S 1.6.0 and D3 (108 atoms): 1,017 s on 16 vCPUs (Intel Xeon).", "r²SCAN+rVV10 first steps from several poses in the DFT code, 4 runs (108 atoms): 103 to 435 s each on 8 vCPUs (AMD EPYC, Intel Xeon).", "r²SCAN+rVV10 relaxation, 6 runs (108 atoms): 23 to 225 s each on 8 vCPUs (AMD EPYC).", "relaxations with a learned potential, and not DFT (108 atoms): 38 s on one shared H100.", "r²SCAN+rVV10 single point, 3 runs (108 atoms): 95 to 481 s each on 8 vCPUs (AMD EPYC, Intel Xeon).", "rev-vdW-DF2 and RPBE single points, 2 runs (108 atoms): 47 to 102 s each on 8 vCPUs (Intel Xeon).", "HSE06 single point, 2 runs (108 atoms): 269 to 283 s each on 8 vCPUs (AMD EPYC, Intel Xeon).", "ωB97M-V single point, 2 runs (108 atoms): 954 to 1,047 s each on 8 vCPUs (Intel Xeon)."]}